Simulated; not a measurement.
{"formula": "La2PtZn5", "space_group": "Cmcm", "property": "Bader charges", "method": {"name": "r²SCAN, with Bader's analysis of the density", "program": "our DFT code", "known_error": "In our tests on over 100 crystals, our DFT code's and VASP's mean charges of an element differed by 0.01 e in the median, and by about 0.3 e at most, in perchlorates, where our DFT code's match a calculation with all the electrons."}, "notes": ["Sites are numbered by element in the order of the structure's list, and are given only where an element's atoms differ by 0.05 e or more.", "A Bader charge is not an oxidation state: in a salt it's usually smaller, and in an alloy it also counts how the atoms share the space.", "Our own script averages the atoms' charges, and gives any maximum of the density on a bond between two like atoms of a non-metal or metalloid to those atoms.", "Electrons between the atoms, as in an electride, count as an atom's unless the density has a maximum there.", "The values leave out spin–orbit coupling."], "values": {"mean_charges_e": {"La": 1.5, "Pt": -1.54, "Zn": -0.29}, "charges_of_unlike_sites_e": {"La1": 1.57, "La2": 1.43, "Zn1": -0.07, "Zn2": -0.41, "Zn3": -0.29}, "mean_basin_volumes_Å3": {"La": 22.2, "Pt": 29.2, "Zn": 17.6}}, "structure": {"cell": {"a": 4.335, "b": 16.518, "c": 9.036}, "sites": [["La", "4a", 0, 0, 0], ["La", "4c", 0, 0.1925, 0.25], ["Pt", "4c", 0, 0.5548, 0.25], ["Zn", "4c", 0, 0.399, 0.25], ["Zn", "8f", 0, 0.1871, 0.612], ["Zn", "8f", 0, 0.346, 0.5153]], "relaxed_in": "r²SCAN", "starting_structure": "a calculated one from the Alexandria database"}, "ground_state": {"method": "r²SCAN", "program": "our DFT code", "energy_above_hull_meV_per_atom": 31, "magnetic_order": "none"}, "run_times": {"this_property": ["Our DFT code, r²SCAN single point with Bader charges (16 atoms, 270 k-points): 26 s on 16 vCPUs (AMD EPYC)."]}}